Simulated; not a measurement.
{"formula": "K2CdSeS", "space_group": "P2_1/m", "property": "refractive index and optical absorption", "method": {"name": "r²SCAN+rVV10 by independent particles, moved to HSE06's gap, without excitons, local fields, phonons or spin–orbit coupling", "program": "dft", "known_error": "In our tests on 54 crystals with direct gaps over 1.2 eV, it missed the refractive index measured below the gap by 3% on average, while Abbe numbers were about a quarter too high, and absorption near the edge was often only half the measured."}, "notes": ["The onsets share the error of HSE06's gap. In our tests on 150 semiconductors to which it gave 1 to 4 eV, HSE06 missed the measured gap by 0.3 eV on average, and was up to about 1 eV too narrow in ionic ones.", "The remaining notes are on the crystal's structure and ground state.", "The gap in r²SCAN+rVV10 is typically 20 to 30% too narrow, by our tests."], "caution": "The crystal's structure or ground state is in some doubt; see the notes after the results.", "values": {"refractive_index_at_long_wavelengths": 2.05, "electronic_permittivity": 4.21, "refractive_index_at_589_nm": 2.18, "refractive_index_at_589_nm_by_polarisation": {"at 37° from c": 2.11, "at 43° from a": 2.19, "along b": 2.25}, "birefringence_at_long_wavelengths": 0.087, "birefringence_at_589_nm": 0.141, "abbe_number": null, "onset_of_direct_absorption_at_1_per_μm_eV": 2.54, "onset_above_band_gap_eV": 0.08, "onset_of_direct_absorption_at_10_per_μm_eV": 3.41, "direct_absorption_at_589_nm_per_μm": 0, "efficiency_of_an_ideal_solar_cell_0.5_μm_thick_by_direct_absorption_percent": 11.0}, "structure": {"cell": {"a": 7.253, "b": 4.507, "c": 9.274, "beta": 96.44}, "sites": [["K", "2e", 0.12, 0.25, 0.3553], ["K", "2e", 0.2364, 0.25, 0.927], ["Cd", "2e", 0.5315, 0.25, 0.6539], ["Se", "2e", 0.6793, 0.25, 0.3855], ["S", "2e", 0.7844, 0.25, 0.851]], "relaxed_in": "r²SCAN+rVV10", "starting_structure": "a calculated one from the Alexandria database"}, "ground_state": {"method": "r²SCAN+rVV10", "program": "dft", "energy_above_hull_meV_per_atom": 48, "magnetic_order": "none"}, "notes_on_the_results": {"notes": ["Every transition is moved up by 0.57 eV, which makes the least direct gap 2.46 eV, as in HSE06. That is also its band gap.", "The transition across r²SCAN+rVV10's least direct gap, at Γ, is allowed: its Kane energy 2|p|²/m is 1.41 eV, as a mean over polarisations.", "Some polarisation reaches 1 per μm at 2.47 eV, and at 2.91 eV all of them do, a spread of 0.44 eV. The first polarisation lies along b and the last at 15° from a, 90° apart.", "Up to 9 eV, the mean ε₂, smoothed by 0.1 eV, has a peak of 6.5 at 6.6 eV.", "The mean index rises by 0.1521 from 656 to 486 nm, for an Abbe number of 7.8, which doesn't count, since the crystal absorbs at or near those wavelengths.", "Sunlight (AM1.5G) offers 6.7 mA/cm² above the band gap of 2.46 eV, of which a film 500 nm thick on a mirror, with no reflection at its front, absorbs 5.6. With only the radiative loss of a perfect absorber with that gap, a film's efficiency would be 11.0%.", "The remaining notes are on the crystal's structure and ground state.", "The crystal's relaxation moved far from the starting structure."]}, "run_times": {"this_property": ["HSE06 single point with band energies (10 atoms, 36 k-points, bands at 4 k-points): 21 s on 16 vCPUs (Intel Xeon).", "r²SCAN+rVV10 single point with independent-particle optics (10 atoms, 60 k-points, 30-point k-mesh for the optics, 114 bands, k·p interpolation between the k-points): 59 s on 4 vCPUs (Intel Xeon).", "r²SCAN+rVV10 single point with independent-particle optics (10 atoms, 60 k-points, 1 k-point for the optics, 20 empty bands): 34 s on 4 vCPUs (Intel Xeon).", "Together these used 12 vCPU-minutes."]}}